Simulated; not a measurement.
{"material": "amorphous Zr₅₄W₂₈Al₁₈", "nominal_atomic_percent": {"Al": 18.0, "W": 28.0, "Zr": 54.0}, "how_its_cells_were_made": "The learned potential PET-MAD-S 1.6 cooled 6 melts of about 100 atoms (starting temperature 2700 to 3000 K) at 30 to 33 K/ps, with its pressure corrected to DFT's, to 45% of their starting temperature, and then to 300 K in a few ps. VASP, in r²SCAN at one k-point, without spin, then relaxed each glass's atoms and volume at 0 K. So fast a quench leaves more disorder than a real glass has, and the composition may really crystallise or unmix.", "cells": 6, "density": {"method": "The volume that VASP's r²SCAN gave after the learned potential's quench.", "known_error": "Against 31 measured amorphous metals it was 3% high on average, and its root-mean-square error in a change was 9%.", "g_per_cm3": 8.83}, "resistivity": {"method": "Calculated by the Kubo–Greenwood formula, in r²SCAN without spin, by our plane-wave PAW DFT code, at 500 eV on a shifted 3×3×3 mesh. The formula's delta function is broadened to a half-width of 0.1 eV at 1/e of its height. The cells' conductivities are averaged over the axes and then over the cells. The structure is VASP's relaxed one, with no thermal motion, so the temperature enters only by the Fermi function. Spin–orbit coupling, localisation beyond the cell, and a real sample's impurities, voids and surfaces are left out.", "known_error": "It narrowly missed our bar on 93 measured amorphous metals with under 40% of Mn, Fe and Co. It was about 10% low on average, and the root-mean-square error of the logarithm was 26% (32% among films), against 53% for one constant. By a split made afterwards, the 71 that are based on transition metals give 21% against 28%, with 83% of clearly different pairs in the right order, where our bar is 85%. All ten that measure over 300 µΩ cm came out at 0.4 to 0.7 of that. Only one of the 93 held nitrogen, and none was a boride or phosphide of an early transition metal.", "numerical_tests": "In tests on other cells, a 4×4×4 mesh moved seven resistivities by −2 to +7%. In PBEsol, 200 atoms moved three glasses' by about 1%, and raised a better conductor's by 19%. Our own sum on VASP's matrix elements agreed within 3% in three cells, in r²SCAN and PBEsol.", "cautions": ["Some of these results are doubtful; see the notes after them."], "at_300_k_microohm_cm": 160.0, "its_standard_error_over_the_cells": 1.0, "by_cell_microohm_cm": {"1": 165.0, "2": 156.0, "3": 163.0, "4": 161.0, "5": 160.0, "6": 158.0}, "at_other_broadenings_microohm_cm": {"0.05 eV": 166.0, "0.2 eV": 156.0, "0.4 eV": 151.0}, "notes_on_the_results": {"cautions": ["In cells 3, 4 and 5, the program found no broadening at which the conductivity is level at 300 K.", "Among the checked alloys that were calculated at 100 to 200 µΩ cm, one constant did as well as this method (22%), so a small difference from another such alloy may not be real."]}}, "thermal_conductivity": {"method": "The electrons' part is from the same Kubo–Greenwood sums, in r²SCAN without spin, by our plane-wave PAW DFT code. The vibrations' part is by the harmonic theory of Allen and Feldman, in r²SCAN without spin, by our plane-wave PAW DFT code. That relaxed the atoms of cells 1 and 2 again, and found the force constants by perturbation theory, at 500 eV and Γ with the levels smeared by 0.2 eV. They were interpolated to 4×4×4 wavevectors, and the theory's delta function was given a standard deviation of 0.48 meV. The structure is frozen at every temperature. Anharmonicity and the long free paths of sound waves are left out.", "known_error": "It failed our check on 17 totals from laboratories, with a root-mean-square error of the logarithm of 44%, against 42% for a guess from one resistivity for all. Without one paper's three Fe–Sn films, whose values are indirect, those are 27 and 39%. By a split made afterwards, the seven non-magnetic ones, all bulk glasses of Zr or Pd, give 9 and 15%, but are too few to judge by. The electrons' part has the resistivity's error. In five non-magnetic glasses the vibrations' part was 0.4 to 0.8 of what the measured total leaves after the Wiedemann–Franz law. Only room temperature was compared.", "total_at_300_k_w_per_m_k": 5.02, "electrons_part_at_300_k_w_per_m_k": 4.56, "their_lorenz_number_v2_per_k2": 2.44e-08, "vibrations_part_at_300_k_w_per_m_k": 0.46, "total_by_temperature_w_per_m_k": {"100 K": 1.91, "150 K": 2.71, "200 K": 3.48, "250 K": 4.25, "300 K": 5.02, "400 K": 6.58, "500 K": 8.15, "600 K": 9.75}}, "thermopower": {"method": "The same Kubo–Greenwood sums, in r²SCAN without spin, by our plane-wave PAW DFT code.", "known_error": "It isn't converged in the mesh or the broadening, and halving or doubling that flipped its sign in about a third of 270 alloys. In three papers' nine glasses, eight of them based on Ca or Ga, its sign was right, and its root-mean-square error was 4 µV/K, against 6 for guessing zero. It didn't follow their changes with composition.", "at_300_k_microvolt_per_k": 2.1, "its_standard_error_over_the_cells": 0.9, "at_other_broadenings_microvolt_per_k": {"0.05 eV": 2.1, "0.2 eV": 1.4}}, "density_of_states": {"method": "Our sums over the same levels, in r²SCAN without spin, by our plane-wave PAW DFT code, each broadened by exp(−x²/s²) with s = 0.15 eV, and counting both spins.", "known_error": "It wasn't checked against measurements. A measured Sommerfeld coefficient is larger than the bare one, by the electrons' coupling to vibrations and spins.", "at_the_fermi_level_per_ev_and_atom": 0.86, "bare_sommerfeld_coefficient_mj_per_k2_and_mole_of_atoms": 2.0, "by_depth_below_the_fermi_level_per_ev_and_atom": {"0.5 eV": 1.01, "1 eV": 1.11, "1.5 eV": 1.14, "2 eV": 1.07, "2.5 eV": 0.87, "3 eV": 0.8, "3.5 eV": 0.67, "4 eV": 0.44, "4.5 eV": 0.28, "5 eV": 0.19, "5.5 eV": 0.16, "6 eV": 0.18, "6.5 eV": 0.13, "7 eV": 0.11, "7.5 eV": 0.08, "8 eV": 0.06}}, "thermodynamics": {"method": "Our harmonic sums over the modes of cells 1 and 2, in r²SCAN without spin, by our plane-wave PAW DFT code, at constant volume and with no part for electrons or spins.", "known_error": "They weren't checked against measurements. They leave out anharmonicity, expansion, the glass transition and the configurational entropy.", "heat_capacity_j_per_g_k": {"100 K": 0.156, "150 K": 0.192, "200 K": 0.208, "250 K": 0.218, "300 K": 0.223, "400 K": 0.228, "500 K": 0.231, "600 K": 0.233}, "vibrational_entropy_at_300_k_j_per_k_and_mole_of_atoms": 36.0, "zero_point_energy_mev_per_atom": 29.5}, "run_times": ["r²SCAN ground state and Kubo–Greenwood sums in our DFT code, 6 runs (100 atoms): 275 to 382 s each on 16 vCPUs (AMD EPYC).", "r²SCAN relaxation, perturbation theory and Allen–Feldman sums in our DFT code, 2 runs (100 atoms): 2,949 to 3,001 s each on 16 vCPUs (AMD EPYC)."]}